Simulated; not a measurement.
{"formula": "PbB5O7F3", "space_group": "Cmc2_1", "property": "second-order optical susceptibility", "method": {"name": "r²SCAN perturbation theory to third order, for the electrons at low frequency with the ions held", "program": "The DFT code, with our own scripts for the figures over directions", "known_error": "In our tests on 17 crystals with gaps over 1.5 eV in r²SCAN, a main entry was typically 15% from the one measured with infrared light and at worst 3 times it, in NaNO₂, and small entries were far rougher."}, "notes": ["The response has local fields but no excitons, and keeps r²SCAN's own gap, which is about 6.3 eV on its k-mesh, though a mesh can miss the band edges.", "d is half of χ⁽²⁾, in Voigt's notation with x, y and z along a, b and c. Symmetry, and Kleinman's at low frequency, gives the entries that aren't listed, and all change sign in the inverted crystal.", "A powder's d is Kurtz and Perry's root mean square over orientations, which ignores phase matching. The largest d is a size, without its sign.", "Miller's ratio is the powder's d over the cube of the mean linear susceptibility.", "Where a cation has a lone pair, as Pb, Bi and Sn can, r²SCAN can greatly overstate the polar distortion, as it did in PbTiO₃ and Sn₂P₂S₆.", "The tests that give the known error had no compound of Pb.", "The values leave out spin–orbit coupling.", "The remaining notes are on the crystal's structure and ground state.", "The gap in r²SCAN is typically 20 to 30% too narrow, by our tests.", "With spin–orbit coupling a gap in r²SCAN is usually too narrow, so it needn't be nearer the real one than the gap without."], "structure": {"cell": {"a": 10.05, "b": 8.762, "c": 8.091}, "sites": [["Pb", "4a", 0, 0.232, 0], ["B", "4a", 0, 0.178, 0.3879], ["B", "8b", 0.1354, 0.3586, 0.5794], ["B", "8b", 0.2327, 0.2386, 0.3241], ["O", "4a", 0, 0.3136, 0.503], ["O", "8b", 0.1142, 0.1751, 0.2805], ["O", "8b", 0.1526, 0.2816, 0.7363], ["O", "8b", 0.2417, 0.3223, 0.4657], ["F", "4a", 0, 0.0471, 0.4931], ["F", "8b", 0.1327, 0.4819, 0.1036]], "relaxed_in": "r²SCAN", "starting_structure": "a measured one from the Crystallography Open Database"}, "values": {"powder_d_pm_per_V": 1.35, "largest_d_with_pump_and_harmonic_polarised_alike_pm_per_V": 2.08, "light_polarised_for_that_d": "at θ = 58° from z and φ = 0° from x", "d_pm_per_V": {"d31": -1.99, "d33": 1.3, "d32": 0.78}, "refractive_indices_for_light_polarised": {"along a": 1.678, "along b": 1.543, "along c": 1.649}, "miller_ratio_pm_per_V": 0.307}, "ground_state": {"method": "r²SCAN", "program": "dft", "energy_above_hull_meV_per_atom": 0, "magnetic_order": "none"}, "run_times": {"this_property": ["r²SCAN DFPT Raman tensors and χ⁽²⁾ with their ground state (32 atoms, 18 k-points, 48-point k-mesh for the density and further k-points of its own for the field's response): 3.4 min on 16 vCPUs (Intel Xeon)."]}}